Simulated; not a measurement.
{"formula": "Ni5CoTe12", "space_group": "C2/m", "property": "Bader charges", "method": {"name": "r²SCAN+rVV10, with Bader's analysis of the density", "program": "our DFT code", "known_error": "In our tests on over 100 crystals, our DFT code's and VASP's mean charges of an element differed by 0.01 e in the median, and by about 0.3 e at most, in perchlorates, where our DFT code's match a calculation with all the electrons."}, "notes": ["A Bader charge is not an oxidation state: in a salt it's usually smaller, and in an alloy it also counts how the atoms share the space.", "Our own script averages the atoms' charges, and gives any maximum of the density on a bond between two like atoms of a non-metal or metalloid to those atoms.", "Electrons between the atoms, as in an electride, count as an atom's unless the density has a maximum there.", "The values leave out spin–orbit coupling."], "values": {"mean_charges_e": {"Ni": 0.06, "Co": 0.1, "Te": -0.04}, "mean_basin_volumes_Å3": {"Ni": 12.3, "Co": 12.1, "Te": 28.8}}, "structure": {"cell": {"a": 6.582, "b": 11.4, "c": 11.409, "beta": 101.34}, "sites": [["Ni", "2a", 0, 0, 0], ["Ni", "4g", 0, 0.3334, 0], ["Ni", "4h", 0, 0.1667, 0.5], ["Co", "2d", 0, 0.5, 0.5], ["Te", "4i", 0.1298, 0, 0.3837], ["Te", "4i", 0.2934, 0, 0.8814], ["Te", "8j", 0.1252, 0.3349, 0.3835], ["Te", "8j", 0.2073, 0.1664, 0.1186]], "relaxed_in": "r²SCAN+rVV10", "starting_structure": "a calculated one from the Alexandria database"}, "ground_state": {"method": "r²SCAN+rVV10", "program": "our DFT code", "energy_above_hull_meV_per_atom": 8, "magnetic_order": "none"}, "run_times": {"this_property": ["Our DFT code, r²SCAN+rVV10 single point with Bader charges (18 atoms, 252 k-points): 75 s on 16 vCPUs (AMD EPYC)."]}}